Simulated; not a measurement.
{"formula": "ErCoGa", "space_group": "Pnma", "property": "altermagnetism and spin splitting", "method": {"name": "r²SCAN", "program": "Our DFT code and BoltzTraP2 26.3.1", "known_error": "Its classing of a given order agreed with a second analysis for all 137 antiferromagnets in our tests, and r²SCAN overstated the largest splitting by 40% in the one metal that we set against photoemission (Yang et al., arXiv:2405.12575)."}, "notes": ["A mean splitting is over a k-mesh with points where symmetry allows no splitting, which in our tests made it typically 5% too low, and can hide most of a small one.", "The class leaves out the moments of the 4f electrons that are held in the core, and so holds only while those have no order of their own.", "The remaining notes are on the crystal's structure and ground state.", "Er is calculated as trivalent, with its 4f electrons held in the core, so their moment and levels are left out. Its PAW file is pslibrary's, regenerated with an added f projector that was set by agreement with VASP.", "r²SCAN puts the magnetic metals Cr, Fe and Co too low in energy beside many of their compounds, so one that has been made can seem unstable, most of all where that element is among its competing phases.", "r²SCAN can give a metal moments that are too large, or that the real one lacks, and can choose the wrong order."], "values": {"is_altermagnet_without_4f_moments": true, "largest_spin_moment_within_a_sphere_without_4f_moments_μB": 1.38, "wave_type": "d", "mean_splitting_in_the_top_1_eV_of_filled_states_eV": 0.043, "mean_splitting_in_the_bottom_1_eV_of_empty_states_eV": 0.062, "largest_splitting_in_those_filled_states_eV": 0.296, "largest_spin_polarisation_of_a_current_percent": 15, "is_clearly_below_other_sorts_of_order": null, "best_other_order_less_best_altermagnet_meV_per_magnetic_atom": 19}, "structure": {"cell": {"a": 7.095, "b": 4.377, "c": 6.77}, "sites": [["Er", "4c", 0.0209, 0.25, 0.1958], ["Co", "4c", 0.3451, 0.25, 0.9303], ["Ga", "4c", 0.1954, 0.25, 0.6047]], "relaxed_in": "r²SCAN", "starting_structure": "a measured one from the Crystallography Open Database"}, "ground_state": {"method": "r²SCAN", "program": "our DFT code", "energy_above_hull_meV_per_atom": 14, "magnetic_order_without_4f_moments": "antiferromagnetic"}, "notes_on_the_results": {"notes": ["In the calculated order, spins are parallel out to 3.24 Å, and opposed in all of the Co–Co pairs at 4.25 Å and in all at 4.31 Å. The real crystal's pattern can be another.", "It is an altermagnet, of d-wave type. No translation or inversion takes one spin's atoms to the other's, but a twofold screw rotation does. So the two spins' bands are split, with a sign that changes across two surfaces through Γ. Of the orders that were searched, the best that isn't an altermagnet lies 24 meV per Co higher. That compares the best order of each sort on the structure and k-points of the search's rougher runs, and so leaves out what each gains by relaxing. An order that alternates from cell to cell is no altermagnet. For each of the 7 distinct ways to double the cell, the one that is most like this order was also run, with no atom moved from this order's own relaxed structure. The lowest of those, which alternates across the (011) planes, lies 19 meV per Co higher. The energy that is given for the best other order counts the lowest of the doubled cells too.", "The splittings leave out spin–orbit coupling, and are between each band and the same band of the other spin at its k-point. The largest splitting found in the top 1 eV of the filled states is 0.30 eV, between −0.37 and −0.07 eV from the Fermi level, at a point near k = (0.29, 0.3, 0.14). Bands are paired in order of energy, which understates a splitting where they cross. By BoltzTraP2, at 300 K and with one relaxation time for both spins, a current is polarised by up to 15%, one way along [2 0 3] and the other way along [2 0 −3]. Here k is in the reciprocal axes of the conventional cell."]}, "run_times": {"this_property": ["BoltzTraP2, band interpolation and Boltzmann transport for one spin (12 atoms, 9 bands, 275 irreducible k-points): 3 s on 16 vCPUs (AMD EPYC).", "Our DFT code, r²SCAN single point, 8 runs (spin-polarised): from 26 s to 50 s (both of those: 24 atoms, 96 k-points) on 16 vCPUs (AMD EPYC), summing to 5.4 min.", "Together these used 87 vCPU-minutes."]}}